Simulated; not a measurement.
{"formula": "Cs2CrO4", "space_group": "Pnma", "property": "relaxed structure and ground state", "method": {"name": "PBE", "program": "VASP 6.6.1", "in_general": "The crystal is relaxed with density functional theory in VASP, a plane-wave PAW code, using PBE, a GGA functional, with spin. DFT starts from a learned potential's guess (PET-MAD or PET-OMat) where that lies near the starting structure, and from the starting structure too where the guess goes far. A few collinear magnetic orders are tried wherever a moment survives, and the relaxation keeps the starting symmetry unless such an order lowers it. All this is at 0 K, for perfectly ordered crystals, without zero-point energy, spin–orbit coupling, a Hubbard U or long-range dispersion forces. VASP gives the energies, forces and stresses, and our own optimiser moves the atoms and the cell, with the stress corrected for the finite cutoff."}, "values": {"volume_Å3_per_atom": 22.56, "density_g_per_cm3": 4.02, "formation_energy_eV_per_atom": -2.059, "band_gap_eV": 3.11, "least_direct_gap_eV": 3.11, "magnetic_order": "none"}, "structure": {"cell": {"a": 8.591, "b": 6.417, "c": 11.456}, "sites": [["Cs", "4c", 0.0106, 0.25, 0.1955], ["Cs", "4c", 0.3293, 0.25, 0.9143], ["Cr", "4c", 0.2678, 0.25, 0.5797], ["O", "4c", 0.2068, 0.25, 0.4418], ["O", "4c", 0.4601, 0.25, 0.583], ["O", "8d", 0.2011, 0.0382, 0.646]], "relaxed_in": "PBE", "starting_structure": "a measured one from the Crystallography Open Database", "before_relaxation": {"space_group": "Pnma", "cell": {"a": 8.363, "b": 6.226, "c": 11.135}, "sites": [["Cs", "4c", 0.019, 0.25, 0.2], ["Cs", "4c", 0.322, 0.25, 0.917], ["Cr", "4c", 0.242, 0.25, 0.583], ["O", "4c", 0.178, 0.25, 0.447], ["O", "4c", 0.433, 0.25, 0.583], ["O", "8d", 0.178, 0.039, 0.65]]}}, "measured": ["Measured at an unlisted temperature: a = 8.363 Å, b = 6.226 Å and c = 11.135 Å (Miller, Zeitschrift für Kristallographie, 1938; COD 1010443). Cells that old were often given in kX units, and so may be 0.2% too short. The relaxed volume is 8.9% larger. In the measured cell, the relaxed fractional coordinates put every atom within 0.25 Å of its measured place."], "notes_on_the_results": {"notes": ["Relaxed Cs₂CrO₄: space group Pnma, 28 atoms in the primitive cell, 22.56 Å³ per atom, 4.02 g/cm³", "Neighbours: Cs1 has 9 O at 3.05 to 3.47 Å. Cs2 has 10 O at 3.17 to 3.64 Å [1 more O at 3.96 Å]. Cr has 4 O (1 at 1.65 and 3 at 1.66 Å) [CrO₄ tetrahedron]. O1 has 1 Cr at 1.66 Å and 5 Cs at 3.05 to 3.64 Å. O2 has 1 Cr at 1.65 Å and 4 Cs (1 at 3.17, 1 at 3.22 and 2 at 3.47 Å). O3 has 1 Cr at 1.66 Å and 5 Cs at 3.14 to 3.54 Å. The shortest Cs–Cr distance is 3.77 Å.", "DFT ends in this structure both from the starting structure and from a learned potential's guess.", "Formation energy: −2.059 eV per atom, from bcc Cs (space group Im-3m), antiferromagnetic bcc Cr (space group Im-3m) and O₂ molecules.", "Magnetism: no moments survive from a start with parallel spins.", "Band gap (PBE): 3.11 eV, direct, at Γ. The valence bands are as high at a point near k = (0, 0.27, 0), to within 0.01 eV. Here k is in the reciprocal axes of the conventional cell."]}, "run_times": {"this_calculation": ["The learned potential PET-OMat, first guess at the structure, which DFT may not use (28 atoms): 9 s on 4 vCPUs (AMD EPYC).", "VASP, PBE single point, 3 runs (28 atoms): from 1.8 min (12 k-points, spin-polarised, light settings) to 3.3 min (36 k-points) on 32 vCPUs (AMD EPYC), summing to 8.2 min.", "The learned potential PET-OMat, finite-difference Hessian to precondition DFT's relaxation, 2 runs (28 atoms): 11 to 13 s each on 4 vCPUs (AMD EPYC).", "VASP, PBE relaxation, 2 runs (28 atoms): 3.8 min (12 k-points, 3 steps) and 5.6 min (8 k-points, 5 steps) on 32 vCPUs.", "VASP, PBE single point with band energies (28 atoms, 18 k-points, bands at 77 k-points): 15 min on 32 vCPUs (AMD EPYC).", "Together these used 17 vCPU-hours."]}}